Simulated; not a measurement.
{"formula": "GaCrWO6", "space_group": "P4_2nm", "property": "lattice thermal conductivity", "of": {"temperature_K": 300}, "method": {"name": "the phonons' Boltzmann equation with three-phonon, four-phonon and isotope scattering but none by spins, and wave-like tunnelling between branches, on forces from r²SCAN+U", "program": "The DFT code, phono3py 4.13 and FourPhonon 1.3, with our own scripts for the force constants", "known_error": "In our test of r²SCAN near 300 K on 44 crystals that are bonded in three dimensions, it lay typically 13% above single crystals' measured values and 50% above polycrystals', and one in ten was off by a factor of 2. None of those was a metal or a magnet, or held hydrogen."}, "notes": ["Cr and W are ordered here on sites with like surroundings, over which a real sample may mix them at random. The conductivity is the ordered model's. Scattering by disorder is left out, so the disordered alloy's may be several times lower, above all where it mixes unlike masses.", "The conductivity is a mean over directions, for the perfect lattice as it is at 0 K, whether or not that survives to this temperature.", "The force constants were fitted to the forces in 40 randomly displaced supercells, with Born charges found by perturbation theory with PBEsol+U, on the crystal as relaxed in that, with a U of 2.8 eV on Cr and 6.2 eV on W.", "The forces are those of the antiferromagnetic state that was calculated, at 0 K. Heat that the spins carry is left out, and so is their scattering of phonons. That scattering would lower the lattice's part, above all where the spins are disordered. In our test at 300 K, MnF₂, MnO and MnTe, and NiO and Fe₂O₃ with a U, came out at 0.7 to 1.4 times their measured conductivities, but Cr₂O₃ at 3.4 times.", "The strongest bonds set the cubic forces' share, which says little of a loosely held atom.", "The carriers' medians are weighted by the heat that each mode carries, and that of the free path needn't be the product of the other two. These medians follow whichever modes still carry the heat, so more scattering can raise them.", "Branches are counted from the lowest at each wavevector.", "The phonons' mesh has 405 wavevectors, and a listed mode's share of the heat is that of all its equivalent wavevectors together. The modes nearest Γ also stand for the longer waves that the mesh misses, so their shares, and those of the lowest frequencies, depend on the mesh.", "Tunnelling between branches is in the conductivity, and is left out of the shares of the heat and of the medians.", "The heat capacity and the diffusivity too are the vibrations' alone.", "Wavevectors q are in the reciprocal axes of the conventional cell.", "The values leave out spin–orbit coupling.", "The remaining notes are on the crystal's structure and ground state.", "In our tests on oxides, the gap in r²SCAN with a U missed measured ones by 0.5 eV on average, and was about as often too wide as too narrow.", "r²SCAN+U can choose the wrong magnetic order, or give one to a crystal that really has none."], "structure": {"cell": {"a": 4.581, "c": 8.903}, "sites": [["Ga", "2a", 0, 0, 0], ["Cr", "2a", 0, 0, 0.3296], ["W", "2a", 0, 0, 0.6637], ["O", "4c", 0.1945, 0.1945, 0.8259], ["O", "4c", 0.1959, 0.1959, 0.5044], ["O", "4c", 0.2007, 0.2007, 0.1639]], "relaxed_in": "r²SCAN+U (U = 1 eV on Cr and 3 eV on W)", "starting_structure": "a calculated one from the Alexandria database"}, "values": {"conductivity_W_per_m_K": 11, "conductivity_by_axis_W_per_m_K": {"a": 12, "b": 12, "c": 10}, "isotopically_pure_conductivity_W_per_m_K": 11, "conductivity_in_100_nm_grains_W_per_m_K": 6.4, "conductivity_by_axis_within_one_100_nm_grain_W_per_m_K": {"a": 7.0, "b": 7.0, "c": 5.3}, "frequency_below_which_heat_is_carried_in_100_nm_grains_cm-1": {"50%": 101, "90%": 259}, "percent_of_heat_by_the_lowest_three_branches_in_100_nm_grains": 54, "lattice_thermal_diffusivity_mm2_per_s": 3.9, "isochoric_heat_capacity_MJ_per_m3_K": 2.9, "heat_carriers": {"median_free_path_nm": 71, "median_speed_km_per_s": 3.7, "median_lifetime_ps": 19, "percent_of_heat_capacity_that_carries_half_the_heat": 0.63}, "frequency_below_which_heat_is_carried_cm-1": {"50%": 65, "90%": 190}, "percent_of_heat_by_frequency_cm-1": {"0 to 50": 25, "50 to 100": 43, "100 to 150": 19, "150 to 200": 4, "200 to 250": 3, "250 to 300": 2, "over 300": 4}, "percent_of_heat_by_branch": {"1": 33, "2": 17, "3": 20, "4": 6, "5": 9, "6": 2, "7 to 54": 13}, "modes_that_carry_the_most_heat": [{"branch": 3, "at": "q = (1/9, 0, 0)", "equivalent_wavevectors": 4, "frequency_cm-1": 53, "speed_km_per_s": 6.4, "lifetime_ps": 41, "percent_of_heat": 6.5}, {"branch": 1, "at": "q = (1/9, 0, 1/5)", "equivalent_wavevectors": 8, "frequency_cm-1": 43, "speed_km_per_s": 3.7, "lifetime_ps": 62, "percent_of_heat": 5.4}, {"branch": 3, "at": "q = (0, 0, 1/5)", "equivalent_wavevectors": 2, "frequency_cm-1": 60, "speed_km_per_s": 7.9, "lifetime_ps": 50, "percent_of_heat": 5.4}, {"branch": 1, "at": "q = (1/9, 0, 0)", "equivalent_wavevectors": 4, "frequency_cm-1": 32, "speed_km_per_s": 3.9, "lifetime_ps": 87, "percent_of_heat": 5.0}, {"branch": 1, "at": "q = (1/9, 1/9, 0)", "equivalent_wavevectors": 4, "frequency_cm-1": 31, "speed_km_per_s": 2.7, "lifetime_ps": 160, "percent_of_heat": 3.7}, {"branch": 1, "at": "q = (2/9, 1/9, 0)", "equivalent_wavevectors": 8, "frequency_cm-1": 63, "speed_km_per_s": 5.4, "lifetime_ps": 20, "percent_of_heat": 3.0}, {"branch": 1, "at": "q = (2/9, 1/9, 1/5)", "equivalent_wavevectors": 16, "frequency_cm-1": 65, "speed_km_per_s": 3.7, "lifetime_ps": 21, "percent_of_heat": 2.8}, {"branch": 1, "at": "q = (1/9, 1/9, 1/5)", "equivalent_wavevectors": 8, "frequency_cm-1": 43, "speed_km_per_s": 3.1, "lifetime_ps": 49, "percent_of_heat": 2.7}], "heat_capacity_weighted_anharmonic_linewidth_percent_of_frequency": 1.7, "cubic_forces_at_classical_thermal_displacements_percent_of_harmonic": 14, "four_phonon_percent_of_heat_carrying_phonons_scattering": 4, "tunnelling_percent_of_conductivity": 5}, "ground_state": {"method": "r²SCAN+U", "program": "dft", "energy_above_hull_meV_per_atom": 17, "magnetic_order": "antiferromagnetic"}, "notes_on_the_results": {"notes": ["The conductivity would be 4% higher without four-phonon scattering, and unchanged in the relaxation-time approximation.", "Our own correction for the longest sound waves, which phono3py's mesh samples poorly, gives 17% of the conductivity.", "The grains' walls are taken to scatter every phonon. The conductivity in grains includes 0.51 W/(m K) of tunnelling, which was calculated again with the walls' scattering added to the modes' widths. The values by axis within one grain include tunnelling.", "Tunnelling isn't calculated again for the mean values without four-phonon scattering and with one isotope of each element, but is held at 0.51 W/(m K).", "By the fitted force constants, the lowest optical mode at Γ is 81 cm⁻¹, moving the atoms mostly perpendicular to c, with 68% of its kinetic energy on W and 24% on Ga; and the lowest mode of the waves that double the cell, at Z, is 60 cm⁻¹, moving the atoms mostly perpendicular to c, with 58% of its kinetic energy on W, 20% on Ga and 14% on O. A mode can be low because its atoms are heavy, so these shares needn't show which atom is held most loosely.", "A separate calculation of its harmonic spectrum, by frozen waves, found no imaginary mode at its own wavevectors."]}, "run_times": {"this_property": ["Drawing of randomly displaced supercells: 4 s on 4 vCPUs (Intel Xeon).", "r²SCAN+U single point, 44 runs (spin-polarised): from 18 s (144 atoms, 2 k-points) to 3.2 min (180 atoms, 6 k-points) on 16 vCPUs, summing to 35 min.", "PBEsol+U single point (36 atoms, 32 k-points, spin-polarised): 25 s on 4 vCPUs (AMD EPYC).", "PBEsol+U single point (36 atoms, 147 k-points, spin-polarised): 25 s on 16 vCPUs (AMD EPYC).", "PBEsol+U relaxation (36 atoms, 32 k-points, spin-polarised, 5 steps): 16 s on 16 vCPUs (AMD EPYC).", "PBEsol+U single point with band energies, 2 runs (36 atoms, 147 k-points, spin-polarised): 22 s (bands at 10 k-points) and 30 s (bands at 39 k-points) on 16 vCPUs (AMD EPYC).", "PBEsol+U DFPT permittivity and Born charges with their ground state (36 atoms, 36 k-points, further k-points of its own for the field's response, spin-polarised): 57 s on 16 vCPUs (AMD EPYC).", "phono3py and FourPhonon, phonon Boltzmann transport with three-phonon scattering and randomly sampled four-phonon processes, after a fit of force constants to given forces (18 atoms, 405 three-phonon q-points): 3.8 min on 16 vCPUs (AMD EPYC).", "Together these used 11 vCPU-hours."]}}